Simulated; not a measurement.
{"formula": "AgMg2InTe4", "space_group": "I-42m", "property": "point defect", "of": {"defect": "Zn on In's site"}, "method": {"name": "r²SCAN+rVV10 supercell at one k-point, searched from several starting structures in PBEsol, corrected for its size, and set against HSE06's band edges", "program": "VASP 6.6.1, with our DFT code for the band edges and the permittivity, and pydefect 0.10.1 for the correction", "known_error": "Twenty-four acceptors' levels were 0.26 eV from measured ones on average, and mostly too deep; formation energies were 0.5 eV off for Schottky and Frenkel pairs, nearly all in halides, and a like calculation of neutral oxygen vacancies was 0.8 eV off."}, "notes": ["Charges from +1 to −1 were calculated, in a supercell of 48 atoms whose images lie 12.1 Å apart. There, at one mean-value k-point, away from Γ, VASP relaxed seven defect structures with PBEsol, and then, with r²SCAN+rVV10, the best at each charge that the defect held. A relaxation stops, often at its first step in the second functional, once it is predicted to gain under 4 meV more in the first or 8 meV in the second, and that gain is counted. One that runs out of steps may have up to 50 meV left. The size correction (after Kumagai and Oba) uses a static permittivity of 8.8 to 9.1 by axis.", "Only the nearest neighbours are listed, so longer bonds may be left out.", "The remaining notes are on the crystal's structure and ground state.", "r²SCAN+rVV10 puts Cu's and Ag's filled d levels too high, so such a compound's gap is typically 0.6 to 1.1 eV too narrow, and can close.", "With spin–orbit coupling a gap in r²SCAN+rVV10 is usually too narrow, so it needn't be nearer the real one than the gap without."], "values": {"host_band_gap_eV": 2.06, "stable_charges": [0, -1], "transition_levels": [{"charges": "0/-1", "above_valence_band_eV": 0.15, "below_conduction_band_eV": 1.91, "kind": "shallow acceptor"}], "formation_energy_with_fermi_level_at_valence_band_top_eV": {"0": 1.2, "-1": 1.35}, "formation_energy_with_fermi_level_in_mid_gap_eV": 0.33, "growth_for_these_energies": {"favours_the_defect": "most", "chemical_potentials_from_elements_at_0_K_eV": {"Zn": -0.98, "In": -1.05}, "in_equilibrium_with": ["the phases into which the crystal would decompose, in its place", "solid MgTe from the Materials Project", "solid AgInTe₂ from the Materials Project", "solid Ag₂Te from the Materials Project", "solid MgTe₂ from the Materials Project", "solid ZnTe from the Materials Project"]}}, "structure": {"cell": {"a": 6.484, "c": 12.718}, "sites": [["Ag", "2a", 0, 0, 0], ["Mg", "4d", 0, 0.5, 0.25], ["In", "2b", 0, 0, 0.5], ["Te", "8i", 0.2496, 0.2496, 0.1259]], "relaxed_in": "r²SCAN+rVV10", "starting_structure": "a calculated one from the Alexandria database"}, "ground_state": {"method": "r²SCAN+rVV10", "program": "our DFT code", "energy_above_hull_meV_per_atom": 9, "magnetic_order": "none"}, "notes_on_the_results": {"notes": ["Aligned by the mean electrostatic potential, HSE06's valence-band top lies 0.29 eV below r²SCAN+rVV10's, and its conduction-band bottom 0.13 eV above r²SCAN+rVV10's, whose gap is 1.64 eV with the supercell's settings. These values leave out spin–orbit coupling, which narrows the ground state's gap by 0.22 eV. Unless it is said below, a deep level stays put while those edges move, so its depth changes by that edge's shift.", "The level (0/−1) is shallow: no deeper state of its hole was found by a search that began in PBEsol, and a hydrogen-like model with a calculated band mass of 0.87 free-electron masses binds it by roughly 0.15 eV.", "At a charge of −1, it has 4 Te at 2.64 Å, where In had 4 Te at 2.80 Å.", "These energies put the crystal 9 meV per atom above its competing phases of other formulas, which is within the functional's error, so it is taken as level with them, which narrows the chemical potentials' range or fixes them.", "With the Fermi level less than 0.70 eV below the conduction-band bottom its energy is below zero, so it would form until it had pushed the Fermi level back."]}, "run_times": {"this_property": ["Our DFT code, r²SCAN single point, 2 runs (8 atoms): 8 s (32 k-points) and 9 s (147 k-points) on 4 vCPUs.", "Our DFT code, r²SCAN single point with band energies, 3 runs (8 atoms): from 5 s (32 k-points, bands at 3 k-points) to 9 s (32 k-points, bands at 39 k-points) on 4 vCPUs, summing to 22 s.", "Our DFT code, HSE06 single point with band energies (8 atoms, 32 k-points, bands at 1 k-point): 38 s on 16 vCPUs (AMD EPYC).", "Our DFT code, r²SCAN DFPT Γ-point phonons, permittivity and Born charges with their ground state (8 atoms, 75 k-points, 7×7×7 k-mesh for the density and further k-points of its own for the field's response): 67 s on 16 vCPUs (AMD EPYC).", "pydefect, finite-size charge corrections, 6 runs: 2 to 3 s each on 4 vCPUs, summing to 14 s.", "Its runs, timed or not, include those on the perfect crystal, and any on an element, but not those behind its hull of competing phases."]}}